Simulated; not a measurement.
{"formula": "Ti3Rh2Ir", "space_group": "P4/mmm", "property": "orbital make-up of the electronic states", "method": {"name": "r²SCAN, with Löwdin's projections of the states", "program": "our DFT code", "known_error": "In our tests on 61 crystals, our DFT code and VASP agreed within 0.05 eV on a centre and 1 point on a share nine times in ten, but another choice of orbitals often changes a share by 10 to 60% of itself, and typically moves a centre by 0.1 eV, or by 0.3 for an early metal's d and 0.7 for a metal's p."}, "notes": ["Our DFT code projects the states on free atoms' orbitals, made orthogonal by Löwdin's method, and our own script averages over energy, so counts and shares are approximate.", "A shell's centre is the mean energy of the middle 80% of its filled states, over all its element's atoms, and its marks are the means around their 10% and 90% points. Its count includes its share of the bonds, so a formally empty shell has one too.", "Energies are from the Fermi level, and states are counted down to −12 eV, or −17 for Ti 3d. A shell may have gaps between its marks, so its centre is a mean and needn't be a level. Weight in a distant band can pull a mark far out, and the centre too.", "Densities of states are of both spins, and are converged to about 5%, except beside narrow peaks and in dips. Those at the Fermi level are averaged over about 0.1 eV, so beside a steep edge they take in its tail.", "The rest of the states lies in shells that aren't named, such as most elements' outer s, or in no orbital, as between the atoms. Most metals' empty p shells aren't projected on, so their neighbours' counts and shares take in part of that weight.", "These states are calculated without spin–orbit coupling, which would split Ir 5d."], "caution": "The crystal's structure or ground state is in some doubt; see the notes after the results.", "structure": {"cell": {"a": 2.939, "c": 10.27}, "sites": [["Ti", "1a", 0, 0, 0], ["Ti", "2g", 0, 0, 0.3331], ["Rh", "2h", 0.5, 0.5, 0.1734], ["Ir", "1d", 0.5, 0.5, 0.5]], "relaxed_in": "r²SCAN", "starting_structure": "a calculated one from the Alexandria database"}, "values": {"filled_shells": {"Ti 3d": {"electrons_per_atom": 2.8, "centre_eV": -2.69, "lower_mark_eV": -5.0, "upper_mark_eV": -0.3}, "Rh 4d": {"electrons_per_atom": 8.3, "centre_eV": -3.38, "lower_mark_eV": -4.8, "upper_mark_eV": -1.7}, "Ir 5d": {"electrons_per_atom": 7.9, "centre_eV": -3.88, "lower_mark_eV": -5.5, "upper_mark_eV": -2.0}}, "states_at_the_fermi_level_per_eV_per_atom": 0.72, "mean_states_per_eV_per_atom_in_ranges_from_the_fermi_level": {"−1.5 to 0 eV": 0.53, "−0.3 to 0 eV": 0.76, "0 to 0.3 eV": 0.99, "0 to 1.5 eV": 1.42}, "shares_at_the_fermi_level_percent": {"Ti 3d": 70, "Rh 4d": 15, "Ir 5d": 6, "the rest": 10}, "states_at_the_fermi_level_per_eV_per_atom_of_its_element": {"Ti 3d": 1.01, "Rh 4d": 0.32, "Ir 5d": 0.25}}, "ground_state": {"method": "r²SCAN", "program": "our DFT code", "energy_above_hull_meV_per_atom": 24, "magnetic_order": "antiferromagnetic", "kind_of_order_is_decided_in_this_method": false}, "notes_on_the_results": {"notes": ["Within 1.5 eV of the Fermi level the density of states, per eV and atom and averaged over about 0.1 eV, is highest (1.72) at +1.40 eV. Within 1.5 eV of the Fermi level it is lowest (0.37) at −1.25 eV.", "The remaining notes are on the crystal's structure and ground state.", "The magnetic order is undecided, since the lowest states are too close to rank with confidence. DFT often gives a metal weak moments that the real one lacks, so this one's may not be real."]}, "run_times": {"this_property": ["Our DFT code, r²SCAN single point with density of states (12 atoms, 432 k-points, 1,936-point k-mesh for the density of states, spin-polarised): 41 s on 16 vCPUs (AMD EPYC)."]}}